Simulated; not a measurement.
{"formula": "Hf3ZrSi2", "space_group": "Fmm2", "property": "Bader charges", "method": {"name": "r²SCAN, with Bader's analysis of the density", "program": "our DFT code", "known_error": "In our tests on over 100 crystals, our DFT code's and VASP's mean charges of an element differed by 0.01 e in the median, and by about 0.3 e at most, in perchlorates, where our DFT code's match a calculation with all the electrons."}, "notes": ["A Bader charge is not an oxidation state: in a salt it's usually smaller, and in an alloy it also counts how the atoms share the space.", "Our own script averages the atoms' charges, and gives any maximum of the density on a bond between two like atoms of a non-metal or metalloid to those atoms.", "Electrons between the atoms, as in an electride, count as an atom's unless the density has a maximum there.", "The values leave out spin–orbit coupling."], "structure": {"cell": {"a": 5.199, "b": 9.322, "c": 9.283}, "sites": [["Hf", "4a", 0, 0, 0], ["Hf", "8c", 0, 0.1572, 0.3436], ["Zr", "4a", 0, 0, 0.6869], ["Si", "8b", 0.25, 0.25, 0.0931]], "relaxed_in": "r²SCAN", "starting_structure": "a calculated one from the Open Quantum Materials Database"}, "values": {"mean_charges_e": {"Hf": 0.77, "Zr": 1.01, "Si": -1.67}, "mean_basin_volumes_Å3": {"Hf": 18.1, "Zr": 16.5, "Si": 20.8}}, "ground_state": {"method": "r²SCAN", "program": "our DFT code", "energy_above_hull_meV_per_atom": 3, "magnetic_order": "none"}, "run_times": {"this_property": ["Our DFT code, r²SCAN single point with Bader charges (6 atoms, 768 k-points): 44 s on 4 vCPUs (AMD EPYC)."]}}